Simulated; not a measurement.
{"formula": "C8H4F4N2O4", "space_group": "C2/c", "property": "electric field gradients and quadrupole couplings", "method": {"name": "r²SCAN+rVV10", "program": "dft", "known_error": "In our tests on 74 crystals, 83 quadrupole couplings of various elements lay typically 10% from the measured ones, and within 25% four times in five, though small ones can be far off."}, "notes": ["The gradients are for atoms at rest. Vzz is the tensor's principal value of largest size. A coupling is the size of eQVzz/h, for the isotope's tabulated quadrupole moment Q (Stone, IAEA, INDC(NDS)-0833, 2021). A site's number counts its element's sites in the structure's order.", "Our tests had no ²H, and no ¹⁴N in a molecule. Where water or a CH₃, NH₃ or NH₄ group turns, a measured coupling is an average, and can be far smaller.", "The remaining notes are on the crystal's structure and ground state.", "In a crystal of molecules, the gap in r²SCAN+rVV10 was typically 35 to 45% narrower than by G₀W₀ in our tests."], "values": {"sites": {"C1": {"Vzz_1e21_V_per_m2": 4.08, "asymmetry": 0.69}, "C2": {"Vzz_1e21_V_per_m2": 1.04, "asymmetry": 0.6}, "C3": {"Vzz_1e21_V_per_m2": 4.03, "asymmetry": 0.71}, "C4": {"Vzz_1e21_V_per_m2": 4.03, "asymmetry": 0.4}, "H1": {"Vzz_1e21_V_per_m2": 2.61, "asymmetry": 0.08, "isotope": "2H", "quadrupole_coupling_size_MHz": 0.18, "highest_NQR_line_MHz": 0.139}, "H2": {"Vzz_1e21_V_per_m2": 2.63, "asymmetry": 0.07, "isotope": "2H", "quadrupole_coupling_size_MHz": 0.182, "highest_NQR_line_MHz": 0.14}, "O1": {"Vzz_1e21_V_per_m2": -22.4, "asymmetry": 0.55, "isotope": "17O", "quadrupole_coupling_size_MHz": 13.8, "highest_NQR_line_MHz": 3.95}, "O2": {"Vzz_1e21_V_per_m2": -22.0, "asymmetry": 0.62, "isotope": "17O", "quadrupole_coupling_size_MHz": 13.6, "highest_NQR_line_MHz": 3.84}, "N": {"Vzz_1e21_V_per_m2": -2.99, "asymmetry": 0.21, "Vzz_axis": "at 62° to its shortest bond (to O)", "isotope": "14N", "quadrupole_coupling_size_MHz": 1.48, "highest_NQR_line_MHz": 1.19}, "F1": {"Vzz_1e21_V_per_m2": 28.4, "asymmetry": 0.12}, "F2": {"Vzz_1e21_V_per_m2": 28.3, "asymmetry": 0.15}}}, "structure": {"cell": {"a": 17.554, "b": 6.97, "c": 8.366, "beta": 118.35}, "sites": [["C", "8f", 0.0117, 0.1846, 0.4599], ["C", "8f", 0.0703, 0.1315, 0.0699], ["C", "8f", 0.0799, 0.0562, 0.5267], ["C", "8f", 0.1444, 0.267, 0.1426], ["H", "8f", 0.1348, 0.3905, 0.2112], ["H", "8f", 0.2054, 0.1977, 0.234], ["O", "8f", 0.1092, 0.3157, 0.8354], ["O", "8f", 0.2223, 0.4582, 0.0427], ["N", "8f", 0.1594, 0.3534, 0.9931], ["F", "8f", 0.027, 0.3638, 0.4265], ["F", "8f", 0.1565, 0.1164, 0.5491]], "relaxed_in": "r²SCAN+rVV10", "starting_structure": "a measured one from the Crystallography Open Database"}, "ground_state": {"method": "r²SCAN+rVV10", "program": "dft", "energy_above_hull_meV_per_atom": 535, "magnetic_order": "none"}, "notes_on_the_results": {"notes": ["By Löwdin's projections, N's p orbital along the axis of Vzz holds 1.14 electrons, and the two across it 1.04 each on average. These counts move charge from anions to cations, so they compare only between sites with like neighbours, and to about 0.03 electron. In our tests an imbalance of under 0.2 electron followed the gradient poorly.", "The remaining notes are on the crystal's structure and ground state.", "Its volume ends 7% smaller than in the measured structure from which it began. The calculation leaves out thermal and zero-point expansion."]}, "run_times": {"this_property": ["r²SCAN+rVV10 single point with electric field gradients (44 atoms, 96 k-points): 54 s on 16 vCPUs (Intel Xeon).", "r²SCAN+rVV10 single point (44 atoms, 96 k-points): 24 s on 16 vCPUs (AMD EPYC).", "Together these used 21 vCPU-minutes."]}}